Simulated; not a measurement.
{"formula": "Y2Ni15Zn2", "space_group": "R-3m", "property": "magnetic ground state among collinear orders", "method": {"name": "r²SCAN", "program": "dft", "known_error": "On metals of V to Ni other than oxides and halides in our tests, it told rightly whether a magnet has a net moment or is an antiferromagnet in 82 of 96, made strong magnets' net moments 14% too large on average, and gave moments to 13 of 22 that have no magnetic order. Its competing phases and elements may have used any of our builds. Put on one zero, their energies agreed within 0.13 meV per atom in nine of ten, but about one magnetic run in fifty ended in another state."}, "notes": ["The moments are spins alone, and a site's is that within a sphere whose radius is about 0.4 of its atom's shortest bond.", "A label such as Ni1 counts that element's sites, in the structure's order.", "Moments that are too large can reverse the polarisation's sign, as they do in iron.", "In our tests r²SCAN made most magnetic metals' net moments too large, a few by over half. A weak moment can be several times too large, and even a large one may not be real."], "caution": "Some of these results are doubtful; see the notes after them.", "values": {"magnetic_order": "ferromagnetic", "kind_of_order_is_decided_in_this_method": true, "net_moment_μB_per_formula_unit": 5.69, "magnetisation_T": 0.28, "site_moments_μB": {"Y": -0.07, "Ni1": 0.44, "Ni2": 0.48, "Ni3": 0.44}, "spin_polarisation_at_fermi_level_percent": -54, "list_of_orders": [{"order": "parallel spins", "energy_meV_per_magnetic_atom": 0}, {"order": "spins opposed in none of the Ni1–Ni2 pairs at 2.37 Å, 1/3 of the Ni1–Ni3 pairs at 2.38 Å and all of the Ni3–Ni3 pairs at 3.74 Å (0.2 to 0.5 μB on only 87% of the Ni)", "energy_meV_per_magnetic_atom": 21}, {"order": "spins opposed in half of the Ni1–Ni2 pairs at 2.37 Å, none of the Ni1–Ni3 pairs at 2.38 Å and all of the Ni3–Ni3 pairs at 3.74 Å (0.2 μB on Ni)", "energy_meV_per_magnetic_atom": 22}]}, "structure": {"cell": {"a": 8.253, "c": 12.056}, "sites": [["Y", "6c", 0, 0, 0.3467], ["Ni", "9d", 0.5, 0, 0.5], ["Ni", "18f", 0.297, 0, 0], ["Ni", "18h", 0.1661, 0.8339, 0.1782], ["Zn", "6c", 0, 0, 0.0997]], "relaxed_in": "r²SCAN", "starting_structure": "a calculated one from the Alexandria database"}, "ground_state": {"method": "r²SCAN", "program": "dft", "energy_above_hull_meV_per_atom": 26}, "notes_on_the_results": {"notes": ["By their coarse meshes of k-points, the list's energies can be several meV off.", "The polarisation is averaged over about 0.1 eV, and is negative since it favours the minority spin.", "DFT often gives a metal weak moments that the real one lacks, so this one's may not be real.", "This is the lowest state found from 12 collinear starts. The list's distances and energies, per Ni, are from rougher runs with fewer k-points, on the structure relaxed from parallel spins. With the two compared states relaxed and with the full k-points, the best other state lies 21 meV per Ni higher. The list leaves out further states, from +23 up."]}}